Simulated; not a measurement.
{"about": "The threshold displacement energy is the least kinetic energy that one atom of a crystal has to be given for a defect to be left behind. It decides which ions and electrons damage the crystal in plasma etching, ion implantation and electron microscopy, and it depends strongly on the direction of the kick. This record gathers one atom's thresholds in all the directions that were calculated, each of which has a record of its own. Simulators of implantation and radiation damage take the mean over directions. The damage may be among any of the crystal's elements, and not only the struck one.", "case": "W, bonded to 6 S, in WS2 (2H structure)", "method": "Born–Oppenheimer molecular dynamics in r²SCAN, in VASP (plane waves to 300 eV, the PAW files W_sv, S, the Γ point alone, no spin, and Gaussian smearing of 0.1 eV), in a cell of 150 atoms at the lattice constants of r²SCAN+rVV10. One atom of the relaxed crystal is given the kick, and our own velocity Verlet integrator moves the atoms on VASP's forces. Friction on the half of the atoms that lie farthest from the kick stands in for the rest of the crystal. A trajectory ends once every atom is back on a site of its own element, though not necessarily its first one, or once the damage has stopped changing. What is left is then relaxed, and counts as damage if an atom is still out of place and the cell lies over 0.5 eV above the perfect one. The kick is raised in strides of 20%, or more while no atom gets far, and the first stride that leaves damage is halved. Where an atom first went over 1.8 bonds and came back, at under two thirds of the threshold, the kicks 9.5% on either side are tried too. This is the bulk crystal, in which the next layer stops an atom that would leave a monolayer.", "limits": "The nuclei are classical and start at rest, with no thermal or zero-point motion, which would blur the threshold. The electrons stay in their lowest state without spin, so excited states and doping play no part. The cell as a whole is neutral, though a vacancy and an interstitial in it can take opposite charges. Damage counts as lasting if it's still there at the end, however small the barrier to its healing, so much of it may not survive at room temperature. A stronger kick doesn't always leave more damage, and a narrow window of damage can be missed between the kicks that were tried, or below them.", "tests_of_the_method": "The cell's size, the friction and the rules for ending a trajectory were tested without DFT, on 180 thresholds in eight classical models of Si, diamond, SiC, GaN, CdTe, quartz and MgO, against longer runs in cells of about 4,000 atoms with no friction, and with the damage relaxed in both. Of the thresholds for any damage, 60% were the same and 86% within 20%, but 8% differed by over a factor of 1.5, and those for a vacancy and an interstitial did about as well. In the same models a search in steps of 9.5% found a lower window of damage in a tenth of the cases, a median 30% lower. The PAW files' errors at short range are from two free atoms' energy in r²SCAN, in VASP at 400 eV, less that with all electrons, in PySCF. Of 24 relaxed vacancy–interstitial pairs that were drawn at random (in Al2O3, AlN, GaAs, Ge, MgO, Si3N4, SiC, SiGe, SiO2), and run for 0.5 ps at about 250 K, 24 lasted. ", "lab_check": "In crystals of this sort these thresholds haven't been checked against measurements. In oxides, the same method's least thresholds for O came out 60% and 72% under two measured ones.", "crystal_in_r²SCAN": {"name": "WS2 (2H structure)", "axes_in_which_directions_are_indexed_Å": {"a": [3.173, 0.0, 0.0], "b": [-1.587, 2.748, 0.0], "c": [0.0, 0.0, 12.453]}, "volume_per_atom_Å³": 18.1, "masses_Da": {"W": 183.84, "S": 32.06}, "shortest_distance_between_the_supercell's_images_Å": 15.0, "the_struck_atom's_bonds_Å": {"S": [2.41, 2.41, 2.41, 2.41, 2.41, 2.41]}, "note": "The cell, and so its axes and volume, are r²SCAN+rVV10's.", "the_struck_atom's_Bader_charge": 1.36, "mean_Bader_charges": {"W": 1.37, "S": -0.68}}, "threshold_in_r²SCAN_for_any_lasting_damage": {"least_found": {"eV": 15.0, "direction": "about 3° off [0 0 0 1], 48° from pointing at a bonded neighbour"}, "mean_over_random_directions": {"eV": 25.9, "standard_error_eV": 5.4, "standard_error_as_percent": 21, "directions": 6}}, "threshold_in_r²SCAN_for_a_vacancy_and_an_interstitial": {"least_found": {"eV": 15.0, "direction": "about 3° off [0 0 0 1], 48° from pointing at a bonded neighbour"}, "mean_over_random_directions": {"eV": 25.9, "standard_error_eV": 5.4, "standard_error_as_percent": 21, "directions": 6}}, "by_direction_in_r²SCAN": [{"direction": "about 3° off [0 0 0 1], 48° from pointing at a bonded neighbour", "unit_vector": [-0.039, 0.035, 0.999], "for_any_lasting_damage_eV": 15.0, "for_a_vacancy_and_an_interstitial_eV": 15.0}, {"direction": "about 3° off [1 1 −2 0], 46° from pointing at a bonded neighbour", "unit_vector": [0.502, 0.863, 0.052], "for_any_lasting_damage_eV": 44.8, "for_a_vacancy_and_an_interstitial_eV": 49.1, "note": "This direction was run again in a slightly larger cell of another shape. The first, which other directions use, repeats along the kick after only five metal atoms, and in MoS2 and WS2 kicks slid that whole endless row, which passed for damage.", "doubts": ["Some of these results are doubtful; see the notes after them."], "notes_on_the_results": {"doubts": ["At 46.9 eV the total energy drifted by -1.5 eV, or 3% of the kick.", "At 51.4 eV the interstitial went so far that it ends nearer a periodic image of its vacancy than the vacancy itself.", "At 46.9 eV a site of W is filled only by an atom of S that is 0.50 bonds from it, and could also be called empty, so the threshold for a vacancy may rest on our rule for an empty site."]}}, {"direction": "about 3° off [1 0 −1 0], 65° from pointing at a bonded neighbour", "unit_vector": [0.889, 0.457, 0.018], "for_any_lasting_damage_eV": 34.2, "for_a_vacancy_and_an_interstitial_eV": "None of the kicks that were tried, up to 106.0 eV, left it.", "doubts": ["Some of these results are doubtful; see the notes after them."], "notes_on_the_results": {"doubts": ["At 35.7 eV a site of W is filled only by an atom of S that is 0.52 bonds from it, and could also be called empty, so the threshold for a vacancy may rest on our rule for an empty site.", "At 106.0 eV a site of W is filled only by an atom of S that is 0.52 bonds from it, and could also be called empty, so the threshold for a vacancy may rest on our rule for an empty site.", "The damage at 35.7 eV lies in a narrow window, since the next stronger kick that was tried, 42.8 eV, left none."]}}, {"direction": "about 3° off [−1 0 1 0], 38° from pointing at a bonded neighbour", "unit_vector": [-0.847, -0.53, -0.039], "for_any_lasting_damage_eV": 31.1, "for_a_vacancy_and_an_interstitial_eV": 41.0, "note": "In this direction the damage was watched three times as long as in others, since that of one kick had healed, or seemed to change, after the usual time.", "doubts": ["Some of these results are doubtful; see the notes after them."], "notes_on_the_results": {"doubts": ["At 32.6 eV the total energy drifted by -2.1 eV, or 6% of the kick.", "At 42.8 eV the total energy drifted by -2.8 eV, or 7% of the kick.", "At 32.6 eV a site of W is filled only by an atom of S that is 0.52 bonds from it, and could also be called empty, so the threshold for a vacancy may rest on our rule for an empty site.", "At 35.7 eV a site of W is filled only by an atom of S that is 0.52 bonds from it, and could also be called empty, so the threshold for a vacancy may rest on our rule for an empty site."]}}, {"direction": "about 3° off the line of one of its bonds, towards that neighbour, 3° from pointing at a bonded neighbour", "unit_vector": [-0.687, -0.337, -0.644], "for_any_lasting_damage_eV": 26.0, "for_a_vacancy_and_an_interstitial_eV": 26.0, "note": "The site that is emptied is one of S."}, {"direction": "about 3° off the line of one of its bonds, away from that neighbour, 42° from pointing at a bonded neighbour", "unit_vector": [0.654, 0.338, 0.677], "for_any_lasting_damage_eV": 19.7, "for_a_vacancy_and_an_interstitial_eV": 19.7}, {"direction": "random direction 1, along [−0.32 1 −0.68 −0.47], 16° from pointing at a bonded neighbour", "unit_vector": [-0.203, 0.604, -0.771], "for_any_lasting_damage_eV": 18.0, "for_a_vacancy_and_an_interstitial_eV": 18.0}, {"direction": "random direction 2, along [−1 0.52 0.48 0.11], 36° from pointing at a bonded neighbour", "unit_vector": [-0.961, 0.019, 0.276], "for_any_lasting_damage_eV": 34.2, "for_a_vacancy_and_an_interstitial_eV": 34.2}, {"direction": "random direction 3, along [1 −0.71 −0.29 −0.73], 24° from pointing at a bonded neighbour", "unit_vector": [0.459, -0.111, -0.881], "for_any_lasting_damage_eV": 18.0, "for_a_vacancy_and_an_interstitial_eV": 18.0}, {"direction": "random direction 4, along [−1 0.5 0.5 0.29], 24° from pointing at a bonded neighbour", "unit_vector": [-0.799, 0.004, 0.601], "for_any_lasting_damage_eV": 19.7, "for_a_vacancy_and_an_interstitial_eV": 19.7}, {"direction": "random direction 5, along [0.69 0.31 −1 −0.51], 31° from pointing at a bonded neighbour", "unit_vector": [0.409, 0.447, -0.796], "for_any_lasting_damage_eV": 16.4, "for_a_vacancy_and_an_interstitial_eV": 16.4}, {"direction": "random direction 6, along [−1 0.73 0.27 −0.02], 55° from pointing at a bonded neighbour", "unit_vector": [-0.965, 0.258, -0.052], "for_any_lasting_damage_eV": 49.1, "for_a_vacancy_and_an_interstitial_eV": 49.1, "doubts": ["Some of these results are doubtful; see the notes after them."], "notes_on_the_results": {"doubts": ["At 51.4 eV an atom ends 0.81 bonds from its own site, close to where that site would count as empty or not, so the threshold for a vacancy may rest on our choice of that limit."]}}], "structures": {"about": "Lengths are in Å, positions are Cartesian, and atoms are counted from 0.", "primitive_cell": {"symbols": ["W", "W", "S", "S", "S", "S"], "cell": [[3.1731, 0.0, 0.0], [-1.5865, 2.748, 0.0], [0.0, 0.0, 12.4532]], "positions": [[0.0, 1.832, 3.1133], [1.5865, 0.916, 9.3399], [0.0, 1.832, 7.7764], [1.5865, 0.916, 4.6768], [1.5865, 0.916, 1.5498], [0.0, 1.832, 10.9034]]}, "struck_atom_of_the_primitive_cell": 0, "supercell_in_primitive_vectors": [[3, 2, -1], [2, 3, 1], [5, 0, 0]], "struck_atom_of_the_supercell": {"number": 0, "starts_at": [0.0, 1.832, 3.114]}}, "run_times": ["a leg of a r²SCAN trajectory in VASP, 127 runs (150 to 168 atoms): 393 to 7,732 s each on 32 vCPUs (AMD EPYC, Intel Xeon).", "r²SCAN relaxation after a trajectory, in VASP, 20 runs (150 to 168 atoms): 474 to 2,173 s each on 32 vCPUs (AMD EPYC, Intel Xeon)."]}